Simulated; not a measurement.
{"formula": "SrO", "space_group": "P6_3/mmc", "property": "effective masses", "method": {"name": "r²SCAN without spin–orbit coupling or phonons, as the bare bands' conductivity masses, averaged over each edge's carriers at 300 K", "program": "The DFT code and BoltzTraP2 26.3.1", "known_error": "In our tests against HSE06 with spin–orbit coupling, r²SCAN's mean masses were 8% off for the electrons of 12 semiconductors and 13% off for the holes of nine, which were mostly too light."}, "notes": ["A carrier's mass is the harmonic mean over directions.", "The distance to the next band is the least at one k-point, among the states within 0.1 eV of the edge.", "The remaining notes are on the crystal's structure and ground state.", "The gap in r²SCAN is typically 20 to 30% too narrow, by our tests."], "caution": "Some of these results are doubtful; see the notes after them.", "structure": {"cell": {"a": 3.609, "c": 48.526}, "sites": [["Sr", "2a", 0, 0, 0], ["Sr", "2c", "1/3", "2/3", 0.25], ["Sr", "4e", 0, 0, 0.1254], ["Sr", "4f", "1/3", "2/3", 0.0627], ["Sr", "4f", "1/3", "2/3", 0.6873], ["O", "4e", 0, 0, 0.2181], ["O", "4f", "1/3", "2/3", 0.1564], ["O", "4f", "1/3", "2/3", 0.5309], ["O", "4f", "1/3", "2/3", 0.5946]], "relaxed_in": "r²SCAN", "starting_structure": "a guess, made by putting other elements into another crystal's structure, and relaxing or resizing it with learned potentials"}, "values": {"electron_mass_mₑ": 0.62, "electron_masses_by_direction_mₑ": {"in the ab plane": 0.68, "along c": 0.52}, "electron_density_of_states_mass_mₑ": 1.4, "effective_density_of_conduction_states_at_300_K_per_cm3": 4.3e+19, "conduction_bottom_at": "M", "distance_to_the_next_conduction_band_eV": 0.0, "hole_mass_mₑ": 1.4, "hole_masses_by_direction_mₑ": {"in the ab plane": 2.8, "along c": 0.69}, "hole_density_of_states_mass_mₑ": 1.5, "effective_density_of_valence_states_at_300_K_per_cm3": 4.8e+19, "valence_top_at": "Γ", "distance_to_the_next_valence_band_eV": 0.0}, "measured": ["Measured on SrO (Fm-3m): electron mass 0.77 m_e (polaron, Hall mobility)."], "ground_state": {"method": "r²SCAN", "program": "dft", "energy_above_hull_meV_per_atom": 37, "magnetic_order": "none"}, "notes_on_the_results": {"notes": ["A check of the slopes at some points suggests that the interpolation makes the holes about 7% too light.", "The remaining notes are on the crystal's structure and ground state.", "The crystal's relaxation began in space group Cmcm with 32 atoms in the primitive cell, and ended within 0.03 Å of the higher symmetry of space group P6_3/mmc.", "The crystal lies 37 meV per atom above another structure of this formula, a measured one (COD 7200689) in space group Fm-3m."]}, "run_times": {"this_property": ["r²SCAN single point with band energies, 6 runs (32 atoms, 49 k-points): from 36 s (bands at 43 k-points) to 1.7 min (bands at 320 k-points) on 16 vCPUs (AMD EPYC), summing to 7.2 min.", "BoltzTraP2, band interpolation and Boltzmann transport (32 atoms, 21 bands, 648 irreducible k-points): 52 s on 4 vCPUs (AMD EPYC).", "Together these used 2.0 vCPU-hours."]}}